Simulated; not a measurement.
{"formula": "Zr5Au4Al", "space_group": "P4/mmm", "property": "electric field gradients and quadrupole couplings", "method": {"name": "r²SCAN", "program": "dft", "known_error": "These runs use the DFT code's usual PAW data, as the ground state did."}, "notes": ["The gradients are for atoms at rest. Vzz is the tensor's principal value of largest size. A coupling is the size of eQVzz/h, for the isotope's tabulated quadrupole moment Q (Stone, IAEA, INDC(NDS)-0833, 2021). A site's number counts its element's sites in the structure's order.", "Spin–orbit coupling is left out, which can move the gradients at and beside Au. In our tests it moved some heavy elements' by next to nothing, and Bi's in Bi₂Se₃ by over half.", "The gradients are those of the magnetic state, whose order, uneven filling of the orbitals or slight distortion can give a site a gradient or an asymmetry that the structure's symmetry forbids. Where it makes a site's atoms differ, the largest is given. An NQR line leaves out the hyperfine field of that order, which would split it."], "caution": "Some of these results are doubtful; see the notes after them.", "values": {"sites": {"Zr1": {"Vzz_1e21_V_per_m2": 1.07, "asymmetry": 0.0, "isotope": "91Zr", "quadrupole_coupling_size_MHz": 4.55, "highest_NQR_line_MHz": 1.36}, "Zr2": {"Vzz_1e21_V_per_m2": 1.16, "asymmetry": 0.0, "isotope": "91Zr", "quadrupole_coupling_size_MHz": 4.92, "highest_NQR_line_MHz": 1.47}, "Zr3": {"Vzz_1e21_V_per_m2": 1.53, "asymmetry": 0.0, "isotope": "91Zr", "quadrupole_coupling_size_MHz": 6.51, "highest_NQR_line_MHz": 1.95}, "Au1": {"Vzz_1e21_V_per_m2": -22.0, "asymmetry": 0.0, "Vzz_axis": "along c", "isotope": "197Au", "quadrupole_coupling_size_MHz": 290, "highest_NQR_line_MHz": 145}, "Au2": {"Vzz_1e21_V_per_m2": -20.2, "asymmetry": 0.0, "Vzz_axis": "along c", "isotope": "197Au", "quadrupole_coupling_size_MHz": 267, "highest_NQR_line_MHz": 134}, "Al": {"Vzz_1e21_V_per_m2": -2.9, "asymmetry": 0.0, "isotope": "27Al", "quadrupole_coupling_size_MHz": 10.3, "highest_NQR_line_MHz": 3.08}}}, "structure": {"cell": {"a": 3.08, "c": 20.521}, "sites": [["Zr", "1a", 0, 0, 0], ["Zr", "2g", 0, 0, 0.2004], ["Zr", "2g", 0, 0, 0.4009], ["Au", "2h", 0.5, 0.5, 0.1], ["Au", "2h", 0.5, 0.5, 0.2997], ["Al", "1d", 0.5, 0.5, 0.5]], "relaxed_in": "r²SCAN", "starting_structure": "a calculated one from the Alexandria database"}, "ground_state": {"method": "r²SCAN", "program": "dft", "energy_above_hull_meV_per_atom": 71, "magnetic_order": "antiferromagnetic", "kind_of_order_is_decided_in_this_method": false}, "notes_on_the_results": {"notes": ["By Löwdin's projections in the DFT code, Au1's d orbitals hold 9.55 electrons, and dxy + dx²−y² − (dxz + dyz)/2 − dz² is +0.05, with z along the axis of Vzz; Au2's d orbitals hold 9.56 electrons, and dxy + dx²−y² − (dxz + dyz)/2 − dz² is +0.04, with z along the axis of Vzz. These counts move charge from anions to cations, so they compare only between sites with like neighbours, and to about 0.03 electron. A positive imbalance makes Vzz more positive, but uneven p orbitals, which aren't counted, often outweigh it.", "The gradient at Au1 and Au2 is less sure than the known error says. Those of linear gold(I) were 11 to 38% too small, and those of square-planar gold(III) up to 1.9 mm/s off, most of all where the measured one is near zero.", "At Zr1, Zr2, Zr3 and Al, a coarser mesh of k-points may change the gradient by up to a quarter, or by 0.04 × 10²¹ V/m² where it is small.", "The remaining notes are on the crystal's structure and ground state.", "The magnetic order is undecided, since the lowest states are too close to rank with confidence. DFT often gives a metal weak moments that the real one lacks, so this one's may not be real."]}, "run_times": {"this_property": ["r²SCAN single point with electric field gradients (20 atoms, 484 k-points, spin-polarised): 1.7 min on 16 vCPUs (Intel Xeon).", "r²SCAN single point with electric field gradients on a coarser k-mesh as a check (20 atoms, 256 k-points, spin-polarised): 2.6 min on 4 vCPUs (Intel Xeon).", "r²SCAN single point, 2 runs (20 atoms, 256 k-points, spin-polarised): 79 to 86 s each on 16 vCPUs (AMD EPYC).", "Together these used 82 vCPU-minutes."]}}